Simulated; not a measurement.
{"material": "amorphous SiO₂/largely crystalline HfO₂ with an oxide layer of 75% Pm and 25% W", "family": "dipole layers between amorphous silica and largely crystalline hafnia", "design": {"dopant": "W", "codopant": "Pm", "share": 75}, "added_cations_1e14_per_cm2": {"Pm": 5.44, "W": 1.81}, "method": "Learned potentials made this structure. NEP89 quenched the two films, and PET-MAD relaxed them, and then, with every mass set to 25 u, melted the middle of the stack at 5000 K, held it at 3200 K for 4.5 ps, cooled it to 1400 K in 9 ps and then to 100 K, and relaxed it. r²SCAN in our DFT code at 500 eV (PAW, Γ point, dipole correction) then relaxed it for up to 12 steps, towards 0.12 eV/Å. Atoms tagged 0 stayed where the potentials put them, and those tagged 2 moved as one body. The undoped stacks' and crystalline oxides' values were calculated beforehand in our DFT code, with the same PAW files. A threshold shift is the vacuum step of a blank, which is the same stack with a layer of HfO₂, less this stack's. The learned potential is poor for open 4f shells, so it melted La in place of Pm, and only the DFT relaxation tells the two apart. There Pm is trivalent, with its 4f electrons held in the core, so their levels are left out of the gap.", "check_against_measurements": "This method missed its check: for six elements, differences between mean shifts were 0.32 V off, where 0.25 was allowed and predicting no change gives 0.44. That supports a large change's direction, and not its size. The other quantities are unchecked. No measured shift was compared for Pm. No measured shift was compared for W.", "limits": "There is no silicon channel, gate metal or fixed charge, and the layer was put at the interface by hand. The potentials have no explicit long-range electrostatics. PET-MAD's energies favour large dipoles more than r²SCAN's do, so it probably exaggerates differences between layers. The slab's free faces can set its gap. The melt's height is fixed by an assumed volume for each oxide, which the added thickness mostly repeats.", "note": "This is one small glass. Its step scatters from glass to glass by 0.6 to 1.2 V, depending on the layer, so only the mean of many is a prediction. A state's shares are as our DFT code divides it among the atoms, and another division would give other shares.", "caution": "Some of these results are doubtful; see the notes after them.", "zero_of_the_shifts": "The blank only adds HfO₂ to HfO₂, which should shift nothing, yet its vacuum step lies 0.26 ± 0.05 V from that of the stack with no layer, for an unknown cause. So the zero of these shifts is unsure by about that much, and those from the blank were mostly more negative than the measured ones.", "threshold_shift_of_all_cells_V": {"mean": -0.418, "standard_error": 0.075, "cells": 128, "mean_from_the_stack_with_no_layer": -0.153}, "r2SCAN": {"vacuum_step_hafnia_less_silica_eV": -0.941, "slab_gap_eV": 3.169, "highest_filled_state_shares": {"O": 0.95, "Si": 0.0, "Hf": 0.04, "Pm": 0.0, "W": 0.0}, "lowest_empty_state_shares": {"O": 0.38, "Si": 0.01, "Hf": 0.03, "Pm": 0.02, "W": 0.56}, "threshold_shift_V": 0.207, "largest_force_left_eV_per_angstrom": 1.071, "dopants": {"Pm": {"effective_coordination_number": 5.8, "oxygen_bond_angstrom": 2.376, "share_of_its_oxygens_on_Si": 0.27, "share_of_its_oxygens_on_Hf": 0.58}, "W": {"effective_coordination_number": 4.66, "oxygen_bond_angstrom": 1.848, "share_of_its_oxygens_on_Si": 0.3, "share_of_its_oxygens_on_Hf": 0.3}}, "Si_O_Si_bridges": 44, "oxygens_on_one_Si": 8, "O_O_bonds": 0}, "structure_from_the_learned_potentials": {"cell_angstrom": [10.5, 10.5, 30.0], "elements": "O O Si O O O O O O O Si O O O Si Si O O Si Si O O Si Si O O Si O Si Si O Si Si Si Si Si O Si Si O Si O Si O O O O O Si O O O O O O Si O O O O O O O Si O O Si O O O O O O Hf Hf Hf O O O Hf O O O O O Hf O O O Hf Hf Hf O O O Hf O O O O O Hf O O O O O O O Hf O O O O Hf O Hf O O Hf Hf O O O Hf O O O O O Hf O Hf Hf Hf Hf O Hf O O O Hf O Hf Pm O O Pm Pm O Pm O O O Pm O O O O W O O O Pm O O W", "tags": "10100010110100101111011010000011100011111111101011110000100000100001011122112221211122111112122221211212212122121111121221112222222111121112222111111111111111111111111", "positions_angstrom": [[8.509, 8.746, 10.226], [10.096, 2.97, 6.29], [1.038, 9.94, 11.509], [10.276, 7.886, 8.413], [8.275, 9.634, 7.77], [0.673, 5.413, 7.531], [8.364, 4.85, 10.589], [6.567, 9.819, 5.625], [1.195, 6.331, 9.989], [0.825, 0.909, 12.23], [7.968, 6.648, 6.639], [2.029, 0.45, 15.749], [10.433, 0.871, 7.834], [6.603, 4.826, 8.631], [6.426, 7.291, 12.253], [10.237, 1.318, 6.28], [4.671, 10.498, 11.24], [8.883, 2.068, 13.013], [7.694, 1.577, 11.983], [2.148, 5.443, 10.959], [8.426, 7.992, 5.783], [3.735, 2.352, 11.539], [4.64, 1.196, 12.299], [3.906, 7.888, 8.189], [3.477, 6.04, 11.583], [9.047, 0.356, 5.655], [1.273, 0.52, 8.665], [5.052, 3.951, 6.809], [8.095, 9.594, 6.157], [8.754, 8.41, 8.721], [5.842, 4.203, 11.103], [4.032, 8.99, 11.233], [3.194, 2.662, 9.981], [2.573, 0.771, 6.125], [4.541, 2.48, 7.26], [5.128, 10.182, 6.29], [2.481, 9.226, 11.799], [10.456, 2.26, 12.545], [8.682, 9.101, 11.767], [7.828, 8.06, 12.64], [6.784, 5.148, 10.235], [5.075, 8.228, 12.226], [3.585, 0.742, 15.363], [2.558, 4.126, 10.082], [1.244, 5.054, 12.315], [2.347, 10.496, 7.561], [6.162, 1.806, 12.563], [4.578, 6.407, 8.04], [9.103, 3.472, 10.212], [10.375, 3.121, 11.172], [6.544, 6.686, 10.742], [8.026, 2.253, 10.537], [7.896, 7.128, 8.208], [5.435, 1.147, 6.972], [3.135, 2.264, 6.464], [9.962, 4.317, 7.252], [7.924, 0.0, 11.942], [4.354, 2.448, 8.866], [2.32, 7.533, 7.95], [6.473, 6.124, 6.282], [8.878, 5.3, 6.529], [1.109, 0.936, 5.444], [4.036, 8.468, 9.708], [0.96, 6.769, 8.425], [9.624, 3.639, 8.699], [4.681, 8.892, 7.175], [5.628, 5.337, 7.432], [1.968, 1.722, 9.499], [3.78, 10.468, 5.366], [10.274, 9.09, 12.113], [0.626, 3.027, 13.832], [0.867, 10.018, 9.887], [5.764, 5.706, 22.624], [7.019, 2.204, 24.205], [8.685, 4.006, 19.1], [6.203, 2.074, 20.55], [8.487, 5.708, 22.81], [5.765, 2.205, 22.623], [5.727, 0.455, 24.58], [3.158, 7.784, 18.966], [5.725, 7.461, 24.579], [1.92, 0.544, 20.854], [10.031, 5.675, 19.065], [7.434, 5.743, 18.776], [0.472, 3.957, 24.571], [9.604, 7.456, 23.098], [1.967, 9.555, 18.817], [9.888, 0.547, 20.914], [9.828, 3.898, 20.962], [3.332, 0.574, 19.462], [8.277, 0.257, 18.539], [7.021, 9.203, 24.205], [7.549, 2.181, 18.892], [3.24, 2.207, 22.819], [5.768, 9.201, 22.622], [9.602, 3.956, 23.097], [0.473, 0.456, 24.572], [9.885, 7.474, 20.945], [8.489, 9.205, 22.811], [4.639, 3.989, 21.031], [4.909, 7.516, 17.512], [4.351, 7.459, 23.109], [7.134, 8.859, 18.566], [8.169, 7.454, 24.628], [2.914, 3.956, 24.631], [7.156, 7.408, 20.666], [5.726, 3.959, 24.58], [4.597, 7.363, 20.623], [8.166, 3.956, 24.624], [1.764, 9.205, 24.205], [1.867, 3.934, 20.819], [0.472, 7.456, 24.572], [2.27, 7.5, 17.164], [9.156, 7.415, 17.127], [6.012, 5.629, 20.315], [2.215, 2.219, 18.819], [0.645, 2.248, 20.512], [0.515, 5.7, 22.615], [7.145, 0.24, 20.417], [1.765, 5.704, 24.204], [7.021, 5.706, 24.205], [1.838, 7.619, 20.513], [4.649, 0.443, 21.027], [4.58, 9.487, 18.922], [9.602, 0.457, 23.099], [3.237, 9.209, 22.819], [2.913, 0.457, 24.634], [3.238, 5.708, 22.818], [0.512, 2.204, 22.617], [8.168, 0.455, 24.626], [4.353, 0.457, 23.11], [8.394, 3.966, 16.984], [8.699, 7.326, 19.179], [0.611, 9.362, 20.532], [5.979, 9.059, 20.486], [4.354, 3.959, 23.108], [2.545, 5.652, 19.04], [3.409, 3.837, 19.49], [4.96, 4.817, 18.588], [0.514, 9.202, 22.617], [8.485, 2.205, 22.811], [1.766, 2.206, 24.203], [2.912, 7.456, 24.632], [0.886, 5.757, 20.523], [0.561, 2.202, 16.668], [7.147, 3.941, 20.59], [10.14, 2.547, 18.779], [3.645, 5.647, 16.514], [6.111, 2.865, 16.983], [1.542, 4.246, 15.91], [4.721, 4.646, 12.928], [9.596, 0.417, 17.007], [5.671, 4.778, 15.725], [4.469, 9.941, 16.006], [7.845, 5.951, 15.84], [3.963, 0.837, 13.736], [6.314, 6.192, 13.423], [6.648, 0.323, 17.222], [9.739, 9.203, 19.011], [5.805, 9.091, 17.008], [4.127, 2.102, 16.031], [6.787, 8.33, 15.81], [2.743, 5.769, 14.299], [0.45, 8.875, 16.845], [10.274, 5.937, 14.603], [4.774, 2.127, 19.088], [1.136, 4.916, 14.2]]}, "structure_after_r2SCAN": {"cell_angstrom": [10.5, 10.5, 30.0], "elements": "O O Si O O O O O O O Si O O O Si Si O O Si Si O O Si Si O O Si O Si Si O Si Si Si Si Si O Si Si O Si O Si O O O O O Si O O O O O O Si O O O O O O O Si O O Si O O O O O O Hf Hf Hf O O O Hf O O O O O Hf O O O Hf Hf Hf O O O Hf O O O O O Hf O O O O O O O Hf O O O O Hf O Hf O O Hf Hf O O O Hf O O O O O Hf O Hf Hf Hf Hf O Hf O O O Hf O Hf Pm O O Pm Pm O Pm O O O Pm O O O O W O O O Pm O O W", "tags": "10100010110100101111011010000011100011111111101011110000100000100001011122112221211122111112122221211212212122121111121221112222222111121112222111111111111111111111111", "positions_angstrom": [[8.499, 8.699, 10.23], [10.096, 2.97, 6.29], [1.008, 9.929, 11.519], [10.276, 7.886, 8.413], [8.275, 9.634, 7.77], [0.673, 5.413, 7.531], [8.365, 4.831, 10.591], [6.567, 9.819, 5.625], [1.067, 6.345, 9.986], [0.791, 0.901, 12.202], [7.968, 6.648, 6.639], [1.616, 0.254, 14.974], [10.433, 0.871, 7.834], [6.603, 4.826, 8.631], [6.357, 7.308, 12.219], [10.237, 1.318, 6.28], [4.484, 10.578, 11.178], [8.823, 2.009, 12.94], [7.65, 1.525, 11.9], [2.147, 5.486, 10.808], [8.426, 7.992, 5.783], [3.694, 2.511, 11.437], [4.565, 1.32, 12.178], [3.906, 7.888, 8.189], [3.399, 6.26, 11.385], [9.047, 0.356, 5.655], [1.273, 0.52, 8.665], [5.052, 3.951, 6.809], [8.095, 9.594, 6.157], [8.754, 8.41, 8.721], [5.88, 4.157, 11.078], [3.968, 9.022, 11.209], [3.149, 2.74, 9.885], [2.573, 0.771, 6.125], [4.541, 2.48, 7.26], [5.128, 10.182, 6.29], [2.437, 9.199, 11.83], [10.402, 2.232, 12.518], [8.65, 9.055, 11.767], [7.816, 7.978, 12.635], [6.79, 5.134, 10.232], [5.089, 8.34, 12.169], [3.204, 0.558, 15.026], [2.623, 4.251, 9.852], [1.403, 4.769, 12.11], [2.347, 10.496, 7.561], [6.122, 1.768, 12.438], [4.578, 6.407, 8.04], [9.068, 3.437, 10.186], [10.322, 3.059, 11.132], [6.503, 6.668, 10.732], [7.993, 2.209, 10.458], [7.896, 7.128, 8.208], [5.435, 1.147, 6.972], [3.135, 2.264, 6.464], [9.962, 4.317, 7.252], [7.858, -0.063, 11.899], [4.354, 2.448, 8.866], [2.32, 7.533, 7.95], [6.473, 6.124, 6.282], [8.878, 5.3, 6.529], [1.109, 0.936, 5.444], [4.013, 8.517, 9.681], [0.96, 6.769, 8.425], [9.624, 3.639, 8.699], [4.681, 8.892, 7.175], [5.628, 5.337, 7.432], [1.931, 1.773, 9.46], [3.78, 10.468, 5.366], [10.238, 9.08, 12.132], [0.523, 3.043, 13.798], [0.886, 10.016, 9.889], [5.575, 6.109, 21.856], [6.829, 2.607, 23.437], [8.416, 4.349, 18.246], [6.099, 2.378, 19.827], [8.298, 6.111, 22.042], [5.575, 2.608, 21.855], [5.537, 0.858, 23.812], [2.952, 8.212, 18.258], [5.536, 7.864, 23.812], [1.767, 0.934, 20.048], [9.817, 6.02, 18.281], [7.232, 6.181, 18.024], [0.283, 4.36, 23.804], [9.414, 7.859, 22.33], [1.766, 10.004, 18.01], [9.709, 0.977, 20.139], [9.604, 4.284, 20.196], [3.186, 0.993, 18.62], [8.082, 0.581, 17.696], [6.832, 9.606, 23.437], [7.366, 2.461, 18.116], [3.05, 2.61, 22.051], [5.578, 9.604, 21.854], [9.412, 4.359, 22.329], [0.283, 0.859, 23.804], [9.695, 7.826, 20.194], [8.299, 9.608, 22.043], [4.442, 4.508, 20.302], [4.764, 7.722, 16.956], [4.162, 7.862, 22.342], [6.968, 9.175, 17.828], [7.979, 7.857, 23.86], [2.724, 4.359, 23.864], [6.969, 7.784, 19.953], [5.536, 4.362, 23.812], [4.402, 7.757, 19.902], [7.977, 4.359, 23.856], [1.574, 9.608, 23.437], [1.651, 4.374, 20.125], [0.282, 7.859, 23.804], [2.057, 7.87, 16.513], [9.0, 7.765, 16.386], [5.824, 6.024, 19.546], [1.996, 2.674, 18.222], [0.421, 2.69, 19.736], [0.326, 6.103, 21.848], [7.006, 0.555, 19.655], [1.576, 6.107, 23.436], [6.831, 6.109, 23.437], [1.615, 8.045, 19.748], [4.486, 0.805, 20.247], [4.417, 9.848, 18.156], [9.413, 0.86, 22.331], [3.047, 9.612, 22.051], [2.723, 0.86, 23.866], [3.048, 6.111, 22.05], [0.322, 2.607, 21.849], [7.979, 0.858, 23.859], [4.164, 0.86, 22.343], [7.685, 4.323, 16.267], [8.531, 7.693, 18.466], [0.446, 9.815, 19.763], [5.791, 9.428, 19.76], [4.164, 4.362, 22.34], [2.391, 6.057, 18.334], [3.21, 4.254, 18.831], [4.773, 5.09, 17.772], [0.324, 9.604, 21.849], [8.296, 2.608, 22.043], [1.576, 2.609, 23.436], [2.722, 7.859, 23.865], [0.662, 6.152, 19.757], [0.799, 2.272, 16.118], [6.936, 4.294, 19.761], [9.988, 3.035, 17.921], [3.365, 6.002, 16.012], [5.644, 3.018, 16.382], [1.463, 4.497, 15.624], [4.482, 4.705, 12.65], [9.512, 0.771, 16.321], [4.54, 4.307, 14.883], [4.183, 9.765, 15.298], [7.814, 6.329, 15.195], [3.843, 1.193, 13.63], [6.136, 6.213, 13.382], [6.381, 0.581, 16.397], [9.541, 9.566, 18.282], [5.644, 9.257, 16.353], [3.364, 1.593, 16.311], [6.622, 8.466, 15.166], [2.261, 6.271, 13.974], [0.272, 9.201, 16.161], [9.938, 5.932, 14.077], [4.622, 2.563, 18.463], [0.961, 5.067, 13.93]]}, "notes_on_the_results": {"known_limit": "Where our DFT code holds a lanthanide's 4f shell in the core, it uses pslibrary's PAW files with an added f projector. That projector was set by agreement with VASP, so a repeat in VASP isn't wholly independent. "}, "run_times": ["melt and quench of 2 cells with the learned potential PET-MAD, 64 runs (167 atoms): 3,200 to 5,192 s each on 4 vCPUs (AMD EPYC, Intel Xeon).", "r²SCAN relaxation in our DFT code, 128 runs (167 atoms): 168 to 844 s each on 16 vCPUs (AMD EPYC, Intel Xeon).", "HSE06 single point in our DFT code, 4 runs (167 atoms): 476 to 1,114 s each on 16 vCPUs (AMD EPYC, Intel Xeon)."]}